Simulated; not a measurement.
{"formula": "ZnTe", "space_group": "P6_3mc", "property": "point defect", "of": {"defect": "Co on Zn's site"}, "method": {"name": "HSE06 supercell at one k-point, with the atoms held where r²SCAN+rVV10 left them after a search in PBEsol, and corrected for its size", "program": "VASP 6.6.1, with our DFT code for the band gap and the permittivities, and pydefect 0.10.1 for the correction", "known_error": "Twelve levels of V to Ni in five semiconductors, none an oxide or halide, lay 0.2 eV too near the valence band on average and up to 0.75."}, "notes": ["Charges from +3 to −3 were calculated, in a supercell of 48 atoms whose images lie 11.1 Å apart. There, at one mean-value k-point, away from Γ, VASP relaxed 36 defect structures with PBEsol, and then, with r²SCAN+rVV10, the best at each charge that the defect held. A relaxation stops, often at its first step in the second functional, once it is predicted to gain under 4 meV more in the first or 8 meV in the second, and that gain is counted. One that runs out of steps may have up to 50 meV left. The size correction (after Kumagai and Oba) uses a static permittivity of 9.8 to 10.3 by axis.", "Where Co has a partly filled d or f shell, its levels are less sure, since its structures and spins come from semilocal functionals, and a hybrid too can misplace such a shell.", "Only the nearest neighbours are listed, so longer bonds may be left out.", "The remaining notes are on the crystal's structure and ground state.", "A real form can lie above another if it is made at high pressure or temperature. DFT can also misrank two forms, as r²SCAN puts rutile above anatase, and hcp Co above bcc.", "The gap in r²SCAN+rVV10 is typically 20 to 30% too narrow, by our tests.", "With spin–orbit coupling a gap in r²SCAN+rVV10 is usually too narrow, so it needn't be nearer the real one than the gap without."], "structure": {"cell": {"a": 4.288, "c": 7.065}, "sites": [["Zn", "2b", "1/3", "2/3", 0], ["Te", "2b", "1/3", "2/3", 0.3732]], "relaxed_in": "r²SCAN+rVV10", "starting_structure": "a measured one from the Crystallography Open Database"}, "values": {"host_band_gap_eV": 2.34, "stable_charges": [0, -1], "transition_levels": [{"charges": "0/-1", "above_valence_band_eV": 1.54, "below_conduction_band_eV": 0.81}]}, "ground_state": {"method": "r²SCAN+rVV10", "program": "our DFT code", "energy_above_hull_meV_per_atom": 6, "magnetic_order": "none"}, "notes_on_the_results": {"notes": ["VASP then ran HSE06 on two of the defect's structures and on the perfect cell, with the atoms held. Those are the states that were stable in r²SCAN or might become so, with any other spin that lay lowest in PBEsol but that neither of the two could hold, and the hybrid hasn't tested any other charge. The valence-band top is the perfect cell's highest level, moved by r²SCAN's step from its k-point to the true top, and the gap of 2.3 eV is HSE06's by our DFT code. These values leave out spin–orbit coupling, which narrows the ground state's gap by 0.28 eV.", "As the Fermi level rises through the gap, the defect's charge goes from 0 to −1. (0/−1) lies 1.54 eV above the valence-band top and 0.81 eV below the conduction-band bottom. No positive state was found to be stable in the gap.", "Counting from the valence-band top, the study from r²SCAN+rVV10's energies, in the same gap, has (0/−1) at 1.36 eV.", "At a charge of 0, with three unpaired electrons and 93% of the atoms' spin on one Co, it has 4 Te at 2.59 Å, where Zn had 4 Te at 2.63 Å. At a charge of −1, with two unpaired electrons and 98% of the atoms' spin on one Co, it has 4 Te at 2.58 Å, where Zn had 4 Te at 2.63 Å.", "The remaining notes are on the crystal's structure and ground state.", "The crystal lies 6 meV per atom above another structure of this formula, a measured one (COD 1540181) in space group F-43m."]}, "run_times": {"this_property": ["Our DFT code, r²SCAN single point, 2 runs (4 atoms): 5 s (108 k-points) and 8 s (486 k-points) on 4 vCPUs (AMD EPYC).", "Our DFT code, r²SCAN single point with band energies, 3 runs (4 atoms): from 5 s (108 k-points, bands at 3 k-points) to 9 s (108 k-points, bands at 64 k-points) on 4 vCPUs (AMD EPYC), summing to 21 s.", "Our DFT code, HSE06 single point with band energies (4 atoms, 108 k-points, bands at 2 k-points): 36 s on 16 vCPUs (AMD EPYC).", "Our DFT code, r²SCAN DFPT Γ-point phonons, permittivity and Born charges with their ground state (4 atoms, 196 k-points, 600-point k-mesh for the density and further k-points of its own for the field's response): 79 s on 4 vCPUs (AMD EPYC).", "pydefect, finite-size charge corrections, 44 runs: 2 to 3 s each on 4 vCPUs (AMD EPYC), summing to 1.8 min.", "Its runs, timed or not, include those on the perfect crystal, and the semilocal search for the defect's structures."]}}